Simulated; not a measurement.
{"material": "amorphous Zr₀.₈Y₀.₂O₁.₉ on Si", "family": "amorphous insulators on silicon, germanium and other cubic channels", "design": {"channel": "Si", "host": "Zr", "guest": "Y", "share": 0.2, "nitrogen": 0}, "what": "one cell of amorphous Zr₀.₈Y₀.₂O₁.₉", "formula": "Y6Zr24O57", "method": "Quenched from the melt with the learned potential PET-MAD, which also gave the vibrations, and relaxed with its cell in r²SCAN (our DFT code). The gap with vibrations is from one snapshot, so its difference from the gap at rest is noisy. A gap is at Γ. It passes over one filled level for every 20 anions, and up to as many empty ones that are spread over fewer than ten atoms. The optical permittivity is from r²SCAN in VASP.", "check_against_measurements": {"summary": "This method failed its check, against internal photoemission from one group on 12 channels and photoemission from seven groups on silicon. Between channels, a change in the insulator's conduction edge over the channel's valence edge was 0.68 eV off (root mean square), where 0.5 was allowed and predicting no change gives 0.70. A change of insulator was 0.69 eV off for electrons, against 0.64, and 0.87 for holes, against 0.92. Without silica, both were about twice as far off as predicting no change. Against internal photoemission, the conduction edges of insulators other than silica lay 0.5 eV too low on silicon, on average, and 0.5 eV too high on germanium. Barriers for holes were 0.7 eV too high on average, and Al₂O₃'s and HfO₂'s on silicon 0.9 to 2.3 eV too high. Nine of the alloy channels weren't compared, SiGe among them. The channel's gap, which the barrier for electrons subtracts, is unchecked, as are the density, the permittivity and the bonds.", "properties": {}}, "caveats": ["By our own rule, a cell is partly crystallised if its cations' strongest Bragg peak is over half a perfect crystal's. Glassy ones have 0.15 to 0.4 of it, and some lie between.", "The hybrid's gaps of these glasses can miss those of real films by about 2 eV either way. Silica's is 9.9 eV against a measured 8.9 (Afanas'ev and Stesmans, 2000)."], "quench_ps": 14.1, "partly_crystallised": false, "density_g_cm3": 5.282, "optical_permittivity_zz": 4.388, "gap_ev": {"r2scan": 4.427, "hse06": 5.527, "dielectric_dependent_pbe0": 6.082, "dielectric_dependent_pbe0_with_vibrations": 5.851}, "cations": {"Y": {"anions_around": 7.5, "median_bond_angstrom": 2.334}, "Zr": {"anions_around": 6.542, "median_bond_angstrom": 2.119}}, "largest_force_left_ev_angstrom": 0.035, "structure_from_learned_potential": {"lattice_angstrom": [[10.476, 0.0, 0.0], [0.0, 10.476, 0.0], [0.0, 0.0, 10.476]], "sites_fractional": [["O", 0.1001, 0.5042, 0.4442], ["O", 0.9412, 0.7358, 0.1809], ["Zr", 0.1211, 0.1205, 0.8166], ["Y", 0.7466, 0.6689, 0.2851], ["O", 0.3692, 0.5653, 0.5172], ["Zr", 0.1053, 0.1194, 0.2962], ["Zr", 0.4784, 0.6389, 0.9332], ["O", 0.3383, 0.7314, 0.2979], ["O", 0.6775, 0.2812, 0.8763], ["O", 0.1224, 0.5204, 0.9563], ["O", 0.0873, 0.2976, 0.1999], ["O", 0.336, 0.4039, 0.2619], ["O", 0.1522, 0.536, 0.6928], ["O", 0.5175, 0.0397, 0.196], ["O", 0.3008, 0.7522, 0.8513], ["Y", 0.2541, 0.3935, 0.5405], ["O", 0.4331, 0.9714, 0.4352], ["O", 0.0742, 0.9645, 0.9267], ["Zr", 0.5572, 0.6044, 0.5733], ["Zr", 0.9826, 0.4291, 0.3116], ["Zr", 0.4463, 0.2242, 0.2254], ["Y", 0.1185, 0.7355, 0.3112], ["O", 0.6949, 0.0718, 0.447], ["Zr", 0.0427, 0.4033, 0.8244], ["O", 0.7451, 0.8808, 0.1804], ["O", 0.6066, 0.4181, 0.6125], ["O", 0.1834, 0.9483, 0.3784], ["O", 0.946, 0.0335, 0.2074], ["Zr", 0.2318, 0.4032, 0.0817], ["Zr", 0.9482, 0.2161, 0.5707], ["O", 0.4363, 0.574, 0.7536], ["Zr", 0.9843, 0.6097, 0.5745], ["O", 0.1611, 0.8582, 0.1347], ["O", 0.4954, 0.0736, 0.66], ["Zr", 0.8153, 0.9588, 0.352], ["Zr", 0.7848, 0.7893, 0.8005], ["Zr", 0.7784, 0.1153, 0.8194], ["O", 0.1046, 0.5474, 0.1929], ["Zr", 0.948, 0.8981, 0.0669], ["O", 0.5911, 0.597, 0.1411], ["O", 0.4407, 0.2374, 0.4269], ["O", 0.9127, 0.4526, 0.6708], ["O", 0.15, 0.7424, 0.5422], ["Zr", 0.6072, 0.9347, 0.0471], ["Zr", 0.2577, 0.8924, 0.969], ["O", 0.6178, 0.7798, 0.9188], ["O", 0.5875, 0.5623, 0.3868], ["O", 0.4232, 0.8525, 0.0722], ["O", 0.3561, 0.5615, 0.0664], ["O", 0.8473, 0.4916, 0.1767], ["Y", 0.449, 0.2055, 0.8483], ["O", 0.0926, 0.2766, 0.6797], ["Zr", 0.2942, 0.6814, 0.6676], ["Zr", 0.5865, 0.9339, 0.5586], ["O", 0.9414, 0.214, 0.8732], ["O", 0.873, 0.5716, 0.4217], ["O", 0.688, 0.8172, 0.4312], ["O", 0.1651, 0.2165, 0.4525], ["O", 0.4123, 0.2988, 0.0451], ["O", 0.1992, 0.0078, 0.6545], ["O", 0.594, 0.0686, 0.9202], ["Zr", 0.357, 0.9267, 0.2646], ["O", 0.8752, 0.2987, 0.4084], ["O", 0.2783, 0.1038, 0.2092], ["O", 0.8739, 0.466, 0.9207], ["O", 0.7241, 0.9441, 0.7039], ["Zr", 0.0451, 0.9161, 0.567], ["Y", 0.6532, 0.2812, 0.4547], ["Y", 0.6864, 0.4062, 0.0656], ["O", 0.9459, 0.8255, 0.4176], ["O", 0.3363, 0.2567, 0.6776], ["O", 0.1786, 0.2878, 0.92], ["O", 0.9661, 0.0621, 0.4504], ["O", 0.7737, 0.2359, 0.6523], ["O", 0.9449, 0.777, 0.6754], ["O", 0.6159, 0.51, 0.9021], ["Zr", 0.9677, 0.5888, 0.0493], ["Zr", 0.4333, 0.5707, 0.2587], ["O", 0.9593, 0.053, 0.6942], ["Zr", 0.7326, 0.4304, 0.758], ["O", 0.621, 0.304, 0.239], ["Zr", 0.3396, 0.1079, 0.5513], ["O", 0.4733, 0.7805, 0.6144], ["O", 0.8082, 0.9593, 0.9437], ["O", 0.718, 0.6355, 0.697], ["O", 0.3023, 0.0599, 0.8933], ["O", 0.9172, 0.7377, 0.9369]]}, "structure_after_r2scan": {"lattice_angstrom": [[10.361, -0.232, 0.162], [-0.232, 10.627, -0.102], [0.162, -0.102, 10.387]], "sites_fractional": [["O", 0.0723, 0.428, 0.4788], ["O", 0.94, 0.7394, 0.1754], ["Zr", 0.1377, 0.1292, 0.8078], ["Y", 0.7537, 0.6752, 0.2927], ["O", 0.365, 0.5638, 0.5033], ["Zr", 0.1102, 0.1189, 0.2943], ["Zr", 0.4655, 0.6407, 0.927], ["O", 0.3347, 0.7346, 0.2938], ["O", 0.6796, 0.2807, 0.8833], ["O", 0.1203, 0.5169, 0.9637], ["O", 0.093, 0.2965, 0.2114], ["O", 0.34, 0.4039, 0.2657], ["O", 0.1502, 0.5462, 0.6955], ["O", 0.5226, 0.0408, 0.1919], ["O", 0.3, 0.7562, 0.8432], ["Y", 0.2605, 0.3801, 0.5532], ["O", 0.4323, 0.9603, 0.4346], ["O", 0.0789, 0.9712, 0.9206], ["Zr", 0.5548, 0.5933, 0.587], ["Zr", 0.9786, 0.428, 0.3112], ["Zr", 0.4473, 0.2267, 0.2241], ["Y", 0.1071, 0.7424, 0.3087], ["O", 0.6897, 0.0728, 0.4428], ["Zr", 0.0344, 0.3945, 0.8383], ["O", 0.7497, 0.8841, 0.1684], ["O", 0.5915, 0.4071, 0.6274], ["O", 0.1825, 0.9523, 0.384], ["O", 0.954, 0.0388, 0.197], ["Zr", 0.2351, 0.4053, 0.0871], ["Zr", 0.9563, 0.2402, 0.5598], ["O", 0.4176, 0.569, 0.7465], ["Zr", 0.9919, 0.6021, 0.5886], ["O", 0.1608, 0.8626, 0.1301], ["O", 0.5056, 0.0865, 0.6455], ["Zr", 0.813, 0.9714, 0.3414], ["Zr", 0.787, 0.7915, 0.7969], ["Zr", 0.785, 0.1157, 0.8135], ["O", 0.1045, 0.5489, 0.2025], ["Zr", 0.9484, 0.899, 0.0588], ["O", 0.593, 0.6021, 0.159], ["O", 0.4323, 0.2363, 0.4289], ["O", 0.9099, 0.4471, 0.6819], ["O", 0.1449, 0.7338, 0.5291], ["Zr", 0.6101, 0.9353, 0.0403], ["Zr", 0.2582, 0.8991, 0.9608], ["O", 0.6152, 0.7756, 0.9134], ["O", 0.5972, 0.5603, 0.4012], ["O", 0.4213, 0.8539, 0.0644], ["O", 0.3581, 0.5622, 0.0718], ["O", 0.8424, 0.4948, 0.1818], ["Y", 0.4622, 0.2048, 0.844], ["O", 0.0957, 0.2874, 0.6874], ["Zr", 0.2898, 0.6886, 0.656], ["Zr", 0.5878, 0.9338, 0.5574], ["O", 0.9438, 0.216, 0.8813], ["O", 0.9213, 0.5978, 0.4099], ["O", 0.6854, 0.8275, 0.4207], ["O", 0.1761, 0.199, 0.4638], ["O", 0.4233, 0.3024, 0.0471], ["O", 0.2033, 0.9889, 0.6562], ["O", 0.5992, 0.062, 0.9082], ["Zr", 0.3592, 0.9247, 0.258], ["O", 0.8549, 0.3064, 0.4071], ["O", 0.2833, 0.0981, 0.2044], ["O", 0.8638, 0.4678, 0.9281], ["O", 0.7296, 0.9408, 0.6963], ["Zr", 0.0377, 0.9263, 0.5601], ["Y", 0.645, 0.2699, 0.466], ["Y", 0.6717, 0.416, 0.0716], ["O", 0.9384, 0.8473, 0.4066], ["O", 0.3177, 0.2292, 0.6923], ["O", 0.1813, 0.2912, 0.9284], ["O", 0.9604, 0.079, 0.444], ["O", 0.7773, 0.235, 0.6531], ["O", 0.9461, 0.7799, 0.6684], ["O", 0.5975, 0.5084, 0.901], ["Zr", 0.9653, 0.5916, 0.0507], ["Zr", 0.4324, 0.5754, 0.2793], ["O", 0.9684, 0.0677, 0.6873], ["Zr", 0.7266, 0.4268, 0.7648], ["O", 0.6232, 0.302, 0.2438], ["Zr", 0.3356, 0.0946, 0.5432], ["O", 0.4805, 0.7732, 0.6162], ["O", 0.8118, 0.9564, 0.9328], ["O", 0.7237, 0.6284, 0.6933], ["O", 0.3108, 0.0656, 0.8937], ["O", 0.9164, 0.7345, 0.9319]]}, "run_times": ["r²SCAN and HSE06 on the channel's crystal in our DFT code (8 atoms): 26 s on 16 vCPUs (Intel Xeon).", "melt, quench and vibrations of the glass with PET-MAD, 6 runs (87 atoms): 726 to 2,023 s each on 4 vCPUs (AMD EPYC, Intel Xeon).", "r²SCAN relaxation of the glass in our DFT code, 6 runs (87 atoms): 100 to 357 s each on 16 vCPUs (AMD EPYC, Intel Xeon).", "levels of the glass in our DFT code, once with HSE06 and twice with dielectric-dependent PBE0, 6 runs (87 atoms): 132 to 382 s each on 16 vCPUs (AMD EPYC).", "melt and quench of the insulator on the channel with PET-MAD, 10 runs (220 atoms): 819 to 1,612 s each on 16 vCPUs (AMD EPYC, Intel Xeon).", "r²SCAN relaxation of the stack in our DFT code, 10 runs (220 atoms): 90 to 190 s each on 16 vCPUs (AMD EPYC, Intel Xeon)."]}